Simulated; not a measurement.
{"property": "XPS core-level shifts at a defect", "host": "wurtzite AlN", "formula": "AlN", "space_group": "P6_3mc", "defect": "Ca on a site of Al next to an interstitial H", "symbol": "Ca_Al–H_i(0)", "charge": 0, "series": ["Core-level shifts of Ca in wurtzite AlN", "Core-level shifts of the host's atoms around a guest on a site of Al next to an interstitial H in wurtzite AlN"], "method": "Every value is calculated by DFT, and not measured, in the plane-wave PAW program VASP 6.6.1. The cell has 160 sites, on a lattice from r²SCAN in our DFT code, with one mean-value k-point, a cutoff of 410 eV and the PAW files Al_GW, Ca_sv, H and N. The start is the lowest state of this charge in an earlier search of many sites, shapes and spins, in r²SCAN and HSE06. Its relaxation is in the meta-GGA r²SCAN, as a closed shell. That state's bonds, charges and core levels are used to choose at most three atoms, within 5.5 Å of the defect. On that structure, r²SCAN, the screened hybrid HSE06 and the GGA PBEsol give each one's binding energy as the difference of two total energies (ΔSCF), without and with a whole core hole. Its electron leaves the cell, the valence electrons relax, and the atoms and the other core electrons are held. The hole has no spin, and there is no spin–orbit coupling. Such an energy holds a constant of the PAW file, so only its shift is given, from a reference in the same supercell. Our own code aligns each cell with the perfect one by its far atoms' core levels, and takes out the potential of a charged defect's images, as Kumagai and Oba's point charges (Phys. Rev. B 89, 195205) in the crystal's calculated static permittivity. Bader charges are from critic2, with the smooth valence density summed in the whole density's basins, so they can differ from all-electron ones. The warm-ups start from neutral atoms' density, which in a charged cell draws a harmless warning from VASP's mixer (BRMIX).", "definitions": "A positive shift is to a higher binding energy. It's that between two peaks of one sample, with one Fermi level, in the limit of few defects. A defect that moves the Fermi level also moves all the peaks together, which isn't counted. A charged defect's own potential is counted, with no screening by free carriers or by a nearby defect of the other sign. The initial-state part is from the Kohn–Sham core level in the ground state, and the screening part is the rest, which is negative where the electrons screen the hole better than at the reference. The final state is the one that an SCF with a closed shell reached, and there are no satellites, widths or intensities. Few atoms lie beside a dilute defect, so a shift doesn't show that its peak could be seen. A small v is a vacancy.", "lab_check": "This method missed its lab check, whose mark was a mean miss of 25%. On 36 shifts of a host's atom with one or two known bonds changed, r²SCAN's mean miss was 0.63 eV, or 56% of the measured shifts' mean size (59% in HSE06 and 52% in PBEsol). Of the 34 that were measured at 0.3 eV or more, it gave 33 the right sign and 1 almost no shift, but it gave the smaller shift of Si–H in silicon the wrong sign. All are lines of O, C, Si, Ge or As, so no metal's line was checked, and none was measured at a lone defect in a bulk crystal. They are of the same bond at a surface, at an interface or in a film, where its strain, screening and charge differ. Our shift was too large in 13 of the 14 where our defect was charged (mostly O–H), and too small in 15 of the 22 where it was neutral. On 6 shifts between two forms of a guest, mostly in heavily doped or implanted samples, r²SCAN's mean miss was 2.55 eV (89%), with every sign right. Most of that miss is from two shifts in SiO₂ between forms of opposite charge, which it made about 2.5 times too large.", "known_error": "In our tests in r²SCAN, a cell about twice as large moved 35 shifts at 16 charged defects by a mean 0.02 eV (1.5% of their mean size) and at most 0.08, and 12 shifts at 6 neutral ones by a mean 0.04 eV (6%) and at most 0.15, at a deep defect in silicon. A cutoff of 600 eV with harder PAW files for the light elements moved 20 shifts by a mean 0.01 eV (0.7%). Like atoms' core levels in the perfect cells differ by up to 0.04 eV, and mostly by under 0.01, so a shift of under 0.1 eV means little. Searching 61 defects again, with three times the random moves, found a lower state at 7 of their 183 stable charges (4%).", "notes": ["H has no core level."], "lines": [{"line": "Ca 2p", "atom": "Ca1", "which": "the defect's own Ca", "neighbours_in_r²SCAN": "5 N at 2.19 to 2.94 Å", "Bader_charge_in_r²SCAN_e": 1.42, "against": "the line of Ca_Al(-1) in the same crystal", "shift_eV": {"r²SCAN": 1.13, "HSE06": 1.13, "PBEsol": 1.06}, "agreement_between_methods": "The three methods agree on the sign. They span 0.07 eV, or 6% of their mean size.", "parts_in_r²SCAN_eV": {"initial_state": 1.12, "screening": 0.01}, "alignment_and_images_included_in_r²SCAN_eV": 0.43, "reference_sites_in_r²SCAN": [{"neighbours": "4 N at 2.19 to 2.25 Å", "Bader_charge_e": 1.39}]}, {"line": "N 1s", "atom": "N3", "which": "an N that is bonded to H, and is on or near a site of its own, 1.0 Å from the nearest part of the defect", "neighbours_in_r²SCAN": "1 H at 1.02 Å, 3 Al at 1.93 to 1.94 Å and 1 Ca at 2.23 Å", "Bader_charge_in_r²SCAN_e": -2.04, "against": "the line of N in the perfect crystal", "shift_eV": {"r²SCAN": 1.31, "HSE06": 1.3, "PBEsol": 1.19}, "agreement_between_methods": "The three methods agree on the sign. They span 0.12 eV, or 9% of their mean size.", "parts_in_r²SCAN_eV": {"initial_state": 1.04, "screening": 0.27}, "alignment_and_images_included_in_r²SCAN_eV": 0.04, "reference_sites_in_r²SCAN": [{"neighbours": "4 Al at 1.89 to 1.90 Å", "Bader_charge_e": -2.4}]}, {"line": "N 1s", "atom": "N9", "which": "of the N at and around the defect, the one with the largest negative initial-state shift, which is on or near a site of its own, 2.2 Å from the nearest part of the defect", "neighbours_in_r²SCAN": "3 Al at 1.83 to 1.84 Å and 1 Ca at 2.19 Å", "Bader_charge_in_r²SCAN_e": -2.3, "against": "the line of N in the perfect crystal", "shift_eV": {"r²SCAN": -1.0, "HSE06": -1.01, "PBEsol": -0.93}, "agreement_between_methods": "The three methods agree on the sign. They span 0.08 eV, or 8% of their mean size.", "parts_in_r²SCAN_eV": {"initial_state": -0.94, "screening": -0.06}, "alignment_and_images_included_in_r²SCAN_eV": 0.04, "reference_sites_in_r²SCAN": [{"neighbours": "4 Al at 1.89 to 1.90 Å", "Bader_charge_e": -2.4}]}], "structure_in_r²SCAN": {"shape": "One Ca lies on a 4-fold site of Al, with 5 N at 2.19 to 2.94 Å. One H lies between the sites, with 1 N at 1.02 Å. Those two atoms are 3.26 Å apart.", "largest_force_eV_per_Å": 0.01, "triplet_above_the_closed_shell_at_this_structure_and_k_point_eV": 5.41, "nearest_and_most_shifted_atoms": {"columns": "atom, x, y and z (Å from the defect's middle), Bader charge (e), and initial-state shift (eV; Al 2p, Ca 2p and N 1s) from its own site in the perfect crystal, or for one of the defect's own atoms from its reference", "rows": ["Ca1 -1.343 -0.777 0.491 +1.42 +1.12", "H2 1.344 0.777 -0.491 +0.40 –", "N3 0.497 0.294 -0.181 -2.04 +1.04", "Al4 1.791 -0.885 0.625 +2.39 +0.38", "Al5 0.131 2.007 0.625 +2.39 +0.38", "N6 3.263 0.074 -0.015 -2.39 +0.14", "Al7 0.143 0.088 -2.080 +2.39 +0.37", "N8 1.704 2.803 -0.011 -2.39 +0.16", "N9 -3.209 0.211 -0.094 -2.30 -0.94", "N10 -1.430 -2.889 -0.096 -2.31 -0.94", "N11 -1.426 -0.819 2.733 -2.32 -0.70", "Al12 3.257 1.880 0.588 +2.40 +0.17", "Al13 3.253 0.059 -1.930 +2.40 +0.14", "Al14 1.679 2.793 -1.927 +2.40 +0.14", "N15 1.698 -0.839 -2.537 -2.40 +0.09", "N16 0.122 1.900 -2.536 -2.40 +0.10", "N17 -1.444 -0.832 -2.441 -2.40 +0.42"]}, "references": {"Ca_Al(-1)": "One Ca lies on a 4-fold site of Al, with 4 N at 2.19 to 2.25 Å."}, "primitive_cell_Å": ["3.1071 0.0000 0.0000", "-1.5536 2.6908 0.0000", "0.0000 0.0000 4.9789"], "supercell_matrix": [[-4, 0, 0], [1, -2, 2], [2, 5, 0]], "nearest_image_Å": 12.4}, "run_times": ["r²SCAN relaxation in VASP, with core levels and a triplet's single point, 2 runs (160 to 161 atoms): 696 to 816 s each on 16 vCPUs (AMD EPYC).", "r²SCAN relaxation of the perfect cell in VASP, with core levels (160 atoms): 205 s on 16 vCPUs (AMD EPYC).", "r²SCAN single point in VASP, and its Bader charges in critic2, 3 runs (160 to 161 atoms): 173 to 508 s each on 16 vCPUs (AMD EPYC).", "r²SCAN single points without a core hole and with each, in VASP, from a semilocal warm-up, 3 runs (160 to 161 atoms): 313 to 1,149 s each on 16 vCPUs (AMD EPYC, Intel Xeon).", "HSE06 single point without a core hole, in VASP, from a semilocal warm-up, 3 runs (160 to 161 atoms): 450 to 627 s each on 16 vCPUs (AMD EPYC, Intel Xeon).", "HSE06 single point with a core hole, in VASP, from a semilocal warm-up, 5 runs (160 to 161 atoms): 379 to 837 s each on 16 vCPUs (AMD EPYC, Intel Xeon).", "PBEsol single points without a core hole and with each, in VASP, from a semilocal warm-up, 3 runs (160 to 161 atoms): 100 to 357 s each on 16 vCPUs (AMD EPYC, Intel Xeon).", "PBEsol single point without a core hole, in VASP, from a semilocal warm-up (160 atoms): 59 s on 16 vCPUs (Intel Xeon)."]}